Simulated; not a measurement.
{"formula": "Pb4Ga4GeS12", "space_group": "P-42_1c", "property": "an insulator's quasiparticle gap, as photoemission measures it", "method": {"name": "G₀W₀, starting from the crystal as relaxed in r²SCAN", "program": "dft", "settings": {"start": "r²SCAN"}, "as_run": ["G₀W₀ from r²SCAN, by the DFT code, on the structure that r²SCAN relaxed in the DFT code, with the screening's full dependence on frequency and without spin–orbit coupling or phonons."], "by_quantity": ["band gap, least direct gap: G₀W₀ from r²SCAN"], "in_general": "One step of many-body perturbation theory corrects a starting functional's band edges for screened exchange and correlation. Excitons, phonons and spin–orbit coupling, which usually lower absorption edges, are left out. Started from r²SCAN it averaged 0.1 eV above 24 simple solids' measured gaps, and started from HSE06 0.3, scattering by 0.2. From r²SCAN, shallow filled d levels left gaps too narrow, by 1.4 eV in CuCl and 0.5 in ZnO, probably partly because our basis is incomplete. The DFT code calculates the quasiparticle levels. Our own scripts extrapolate them in plane waves and k-points, interpolate the corrections onto the crystal's denser bands, and for heavy atoms may estimate spin–orbit coupling from its effect in r²SCAN."}, "notes": ["G₀W₀ from r²SCAN, by the DFT code, on the structure that r²SCAN relaxed in the DFT code, with the screening's full dependence on frequency and without spin–orbit coupling or phonons."], "values": {"band_gap_by_G₀W₀_from_r²SCAN_in_eV": 3.46, "least_direct_gap_by_G₀W₀_from_r²SCAN_in_eV": 3.59, "excess_of_the_least_direct_gap_over_the_band_gap_by_G₀W₀_from_r²SCAN_in_eV": 0.13}, "structure": {"cell": {"a": 12.782, "c": 6.21}, "sites": [["Pb", "8e", 0.0079, 0.3166, 0.4057], ["Ga", "8e", 0.148, 0.764, 0.957], ["Ge", "2a", 0, 0, 0], ["S", "8e", 0.019, 0.6406, 0.9652], ["S", "8e", 0.0923, 0.0966, 0.2294], ["S", "8e", 0.1898, 0.7943, 0.3092]], "relaxed_in": "r²SCAN", "starting_structure": "a measured one from the Crystallography Open Database"}, "notes_on_the_results": {"notes": ["Band gap by G₀W₀: 3.46 eV, indirect, from M to A. The least direct gap is 3.59 eV, at A.", "In r²SCAN, G₀W₀'s two edge states lie 2.68 eV apart. With bare exact exchange in place of r²SCAN's exchange and correlation they would lie 8.6 eV apart, so screening takes back 5.2 eV. The quasiparticles' weights Z are 0.76 at the top and 0.80 at the bottom.", "Convergence: 8 k-points, with the screening and the empty bands cut off at 100 eV, give an unconverged 3.34 eV. Extrapolating the mesh, from 4 and 8 points, changes that by 0.00 eV. Extrapolating the basis, by runs with harder PAW files and cutoffs of up to 260 eV on a coarser mesh, and by a remainder that is fitted to higher cutoffs in small cells, changes it by +0.12 eV. The numerical error is about ±0.06 eV, mostly from the basis.", "Spin–orbit coupling narrows r²SCAN's gap by 0.31 eV, and with its effect on each edge G₀W₀ would give about 3.15 eV."], "on_the_method": {"caveats": ["The numerical error is about ±0.06 eV, mostly from the basis."], "uncertainty_of_the_calculation": {"band gap": "0.06 eV"}}}, "run_times": {"this_calculation": ["G₀W₀@r²SCAN quasiparticle energies with their ground state, 3 runs (42 atoms): from 42 s (2 k-points, 2,498 bands, 100 eV screening cutoff) to 5.2 min (4 k-points, 2,498 bands, 100 eV screening cutoff) on 16 vCPUs, summing to 7.9 min.", "G₀W₀@r²SCAN quasiparticle energies with their ground state, 3 runs (42 atoms): from 4.6 min (8 k-points, 2,498 bands, 100 eV screening cutoff) to 24 min (2 k-points, 9,916 bands, 260 eV screening cutoff) on 60 vCPUs (AMD EPYC), summing to 33 min.", "r²SCAN single point with band energies, 2 runs (42 atoms, 12 k-points): 27 s (bands at 2 k-points) and 29 s (bands at 1 k-point) on 4 vCPUs (AMD EPYC).", "r²SCAN+SOC single point with band energies (42 atoms, 12 k-points, with a search for the band edges over many further k-points): 4.3 min on 16 vCPUs (AMD EPYC).", "Together these used 36 vCPU-hours."]}}